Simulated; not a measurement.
{"formula": "Sr2NiPt4Ga3", "space_group": "P-4m2", "property": "Bader charges", "method": {"name": "r²SCAN, with Bader's analysis of the density", "program": "our DFT code", "known_error": "In our tests on over 100 crystals, our DFT code's and VASP's mean charges of an element differed by 0.01 e in the median, and by about 0.3 e at most, in perchlorates, where our DFT code's match a calculation with all the electrons."}, "notes": ["Sites are numbered by element in the order of the structure's list, and are given only where an element's atoms differ by 0.05 e or more.", "A Bader charge is not an oxidation state: in a salt it's usually smaller, and in an alloy it also counts how the atoms share the space.", "Our own script averages the atoms' charges, and gives any maximum of the density on a bond between two like atoms of a non-metal or metalloid to those atoms.", "Electrons between the atoms, as in an electride, count as an atom's unless the density has a maximum there.", "The values leave out spin–orbit coupling."], "caution": "The crystal's structure or ground state is in some doubt; see the notes after the results.", "values": {"mean_charges_e": {"Sr": 1.42, "Ni": 0.1, "Pt": -1.1, "Ga": 0.49}, "charges_of_unlike_sites_e": {"Pt1": -0.9, "Pt2": -0.88, "Pt3": -1.31, "Ga1": 0.52, "Ga2": 0.47}, "mean_basin_volumes_Å3": {"Sr": 17.3, "Ni": 14.0, "Pt": 24.5, "Ga": 14.5}}, "structure": {"cell": {"a": 4.214, "c": 10.698}, "sites": [["Sr", "2g", 0, 0.5, 0.2425], ["Ni", "1a", 0, 0, 0], ["Pt", "1c", 0.5, 0.5, 0.5], ["Pt", "1d", 0, 0, 0.5], ["Pt", "2g", 0, 0.5, 0.8677], ["Ga", "1b", 0.5, 0.5, 0], ["Ga", "2g", 0, 0.5, 0.6335]], "relaxed_in": "r²SCAN", "starting_structure": "a calculated one from the Alexandria database"}, "ground_state": {"method": "r²SCAN", "program": "our DFT code", "energy_above_hull_meV_per_atom": 54, "magnetic_order": "ferromagnetic", "kind_of_order_is_decided_in_this_method": false}, "notes_on_the_results": {"notes": ["The remaining notes are on the crystal's structure and ground state.", "The magnetic order is undecided, since the lowest states are too close to rank with confidence. DFT often gives a metal weak moments that the real one lacks, so this one's may not be real."]}, "run_times": {"this_property": ["Our DFT code, r²SCAN single point with Bader charges (10 atoms, 576 k-points, spin-polarised): 62 s on 16 vCPUs (AMD EPYC)."]}}